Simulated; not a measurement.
{"formula": "Ti3Te4", "space_group": "C2/m", "property": "dilute substitutional solute", "of": {"solute": "Ni"}, "method": {"name": "r²SCAN+rVV10 supercell, relaxed in a fixed cell and corrected for its strain", "program": "dft", "known_error": "In pure non-magnetic metals, plain r²SCAN missed 22 measured heats of solution by 0.13 eV on average and up to 0.5, 32 changes of volume by 0.6 Å³ and up to 3.8, with transition metals' the worst, and 18 bindings with a vacancy by 0.07 eV and up to 0.2, and all three heats at saturation were 0.3 to 0.7 eV too high; no compound was checked; no magnet was checked in this functional."}, "notes": ["One atom of Ni took the place of one of Ti or Te in a ferrimagnetic supercell of 56 atoms that repeats every 10.4 Å, and the atoms were relaxed in the fixed cell. Each of four unlike sites was calculated.", "An element's sites are numbered in the order in which the structure lists them.", "The values leave out spin–orbit coupling.", "The remaining notes are on the crystal's structure and ground state.", "r²SCAN+rVV10 can give a metal moments that are too large, or that the real one lacks, and can choose the wrong order."], "structure": {"cell": {"a": 14.501, "b": 3.855, "c": 6.981, "beta": 117.95}, "sites": [["Ti", "2a", 0, 0, 0], ["Ti", "4i", 0.2505, 0, 0.298], ["Te", "4i", 0.1091, 0, 0.4516], ["Te", "4i", 0.3635, 0, 0.0312]], "relaxed_in": "r²SCAN+rVV10", "starting_structure": "a calculated one from the Materials Project"}, "values": {"replaces": "Ti", "site": ["Ti", "2a", 0, 0, 0], "heat_of_solution_from_its_element_eV": 0.59, "chemical_potential_of_the_replaced_atom_for_that_heat_from_its_element_eV": -0.99, "heat_of_solution_at_saturation_eV": 0.88, "change_of_volume_Å3_per_solute_atom": -7.4, "solute_moment_μB": -0.9}, "ground_state": {"method": "r²SCAN+rVV10", "program": "dft", "energy_above_hull_meV_per_atom": 0, "magnetic_order": "ferrimagnetic"}, "notes_on_the_results": {"notes": ["Its heat of solution on Ti1 is 0.59 eV, counted from ferromagnetic fcc Ni (space group Fm-3m). That is for the growth of the host that favours the solute most, with a chemical potential, counted from the element at 0 K, of −0.99 eV for Ti, in equilibrium with solid Ti₅Te₈ from the Materials Project. The heat would be 0.82 eV on Ti2, 2.15 eV on Te2 and 2.24 eV on Te1, in the growth that favours each. So those differences needn't be site preferences. The Ni prefers the site of Ti1 to that of Te2 by 1.91 eV where the host is grown poorest in Ti, and the site of Ti1 to that of Te2 by 1.09 eV where it is poorest in Te. At saturation the heat on Ti1 is 0.88 eV, with chemical potentials, counted from the elements at 0 K, of −0.30 eV for Ni and −0.99 eV for Ti, in equilibrium with solid TiNi₃ from the Materials Project and solid Ti₅Te₈ from the Materials Project. The higher the heat at saturation, the less dissolves.", "With the Ni on Ti1, relaxing moves the nearest atoms: 6 Te by 0.08 Å inwards; 2 Ti by under 0.01 Å. The Ni stays on the site, and as nearest neighbours has 6 Te at 2.70 to 2.77 Å and 2 Ti at 3.23 Å. By the cell's stress and the host's bulk modulus, each atom of Ni would shrink the crystal by 7.4 Å³, or 30% of a mean atom's volume. The Ni has a moment of 0.89 μB, against the host's. It changes the crystal's net moment by +2.12 μB.", "On Ti2 the Ni would change the volume by −4.3 Å³, has a moment of 0.65 μB along the host's, and has 6 Te at 2.48 to 3.42 Å and 3 Ti at 3.10 to 3.18 Å. On Te2 it would change the volume by −14.2 Å³, has a moment of 0.30 μB against the host's, and has 5 Ti at 2.44 to 2.91 Å. On Te1 it would change the volume by −12.6 Å³, has a moment of 0.52 μB along the host's, and has 4 Ti at 2.42 to 2.65 Å.", "No site between the atoms was calculated. Each cell was relaxed again after the Ni had been pushed 0.3 Å off its place, so that no symmetry could hold it. That gained no more than 0.02 eV. A lower form may still have been missed. Zero-point motion and the entropy of vibrations are left out."]}, "run_times": {"this_property": ["Choice of a supercell: 4 s on 16 vCPUs (AMD EPYC).", "r²SCAN+rVV10 single point (7 atoms, 864 k-points, spin-polarised): 2.9 min on 16 vCPUs (AMD EPYC).", "r²SCAN+rVV10 single point, 18 runs (spin-polarised): from 64 s (56 atoms, 18 k-points) to 12 min (56 atoms, 108 k-points) on 16 vCPUs (AMD EPYC), summing to 88 min.", "r²SCAN+rVV10 relaxation in a fixed cell, 12 runs (56 atoms, 18 k-points, spin-polarised): from 88 s (5 steps) to 13 min (7 steps) on 16 vCPUs, summing to 71 min.", "Together these used 43 vCPU-hours.", "Its runs, timed or not, include those on the perfect crystal, but not any shared ones behind its elements' energies and its competing phases."]}}